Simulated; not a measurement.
{"formula": "Mo2CrB2", "space_group": "P4/mbm", "property": "magnetic ordering temperature, exchange couplings and magnons", "method": {"name": "r²SCAN linear response, with a classical Monte Carlo", "program": "The DFT code and UppASD 6.0.2"}, "notes": ["The spins are turned slightly, with all the electrons free to relax, and the energy is mapped on E = −Σ J e·e over pairs of unit vectors, so a positive J favours parallel spins.", "The response is on a k-mesh of 512 points, with 212 empty bands and a smearing of 0.1 eV.", "The model leaves out anisotropy, which can hold a collinear order against a small gain.", "The Curie–Weiss temperature is much rougher than an ordering temperature, and can have the wrong sign where couplings compete.", "A coupling's neighbours are the number of such pairs that an atom of its first site has, on average.", "The remaining notes are on the crystal's structure and ground state.", "r²SCAN can give a metal moments that are too large, or that the real one lacks, and can choose the wrong order."], "caution": "Some of these results are doubtful; see the notes after them.", "values": {"neel_temperature_K": null, "mean_field_temperature_K": null, "curie_weiss_temperature_K": -117, "model_keeps_the_order": false, "magnon_bandwidth_meV": null, "mean_spins_with_what_they_induce_μB": {"Cr": 1.07}, "chief_couplings": [{"pair": "Cr–Cr", "distance_Å": 3.11, "neighbours": 2, "spins": "parallel", "J_meV": 3.41}, {"pair": "Cr–Cr", "distance_Å": 4.12, "neighbours": 2, "spins": "opposed", "J_meV": -1.91}, {"pair": "Cr–Cr", "distance_Å": 4.12, "neighbours": 2, "spins": "parallel", "J_meV": -0.6}, {"pair": "Cr–Cr", "distance_Å": 5.16, "neighbours": 4, "spins": "parallel", "J_meV": 1.04}, {"pair": "Cr–Cr", "distance_Å": 5.16, "neighbours": 4, "spins": "opposed", "J_meV": 0.41}, {"pair": "Cr–Cr", "distance_Å": 5.83, "neighbours": 2, "spins": "parallel", "J_meV": -1.14}, {"pair": "Cr–Cr", "distance_Å": 5.83, "neighbours": 2, "spins": "opposed", "J_meV": -0.54}, {"pair": "Cr–Cr", "distance_Å": 6.61, "neighbours": 8, "spins": "half opposed", "J_meV": -2.38}, {"pair": "Cr–Cr", "distance_Å": 7.46, "neighbours": 4, "spins": "parallel", "J_meV": -0.79}, {"pair": "Cr–Cr", "distance_Å": 7.46, "neighbours": 4, "spins": "opposed", "J_meV": -0.54}, {"pair": "Cr–Cr", "distance_Å": 10.32, "neighbours": 8, "spins": "opposed", "J_meV": -1.17}]}, "structure": {"cell": {"a": 5.829, "c": 3.107}, "sites": [["Mo", "4g", 0.1775, 0.6775, 0], ["Cr", "2b", 0, 0, 0.5], ["B", "4h", 0.3866, 0.8866, 0.5]], "relaxed_in": "r²SCAN", "starting_structure": "a calculated one from the Materials Project"}, "ground_state": {"method": "r²SCAN", "program": "dft", "energy_above_hull_meV_per_atom": 0, "magnetic_order": "antiferromagnetic"}, "notes_on_the_results": {"notes": ["In this calculation it is a metal.", "All of one atom's couplings add up to: Cr +9.92 meV. In such a sum each counts as positive where it favours this order. The model fades them out between 7 and 14 Å, and each sum is of the faded ones, though the chief couplings are given whole. Pairs that the crystal's symmetry relates have different couplings in this order, which no Heisenberg model on a rigid lattice would give. The couplings are therefore averaged, and then add up to: Cr +9.66 meV. In the model, parallel spins lie 20 meV per spin above this order, with the structure held.", "Cooled in UppASD, the model ends in another collinear order, 7.5 meV per spin below this order. That gain is 61.0% of the cooled state's energy. In that state the Cr–Cr pairs at 6.61 Å that are parallel in this order have a mean cosine of −1.00, and the Cr–Cr pairs at 10.32 Å that are opposed in this order have a mean cosine of +1.00. That is for the averaged couplings. With those that were calculated, a small turn lowers this order's energy markedly, so a canted state or another order may lie lower.", "In a classical Monte Carlo (UppASD) the cooled state orders at 70 K, against 96 K in mean field. Since that state isn't the collinear order that was calculated, neither of its temperatures is given as a value. Couplings from small turns may not hold so far from the calculated order, so they suggest only that turning some spins would lower it. Moments this small change their size as they turn, which the model leaves out, so the temperatures may be wrong by a factor of two or more."]}, "run_times": {"this_property": ["r²SCAN single point (20 atoms, 80 k-points, spin-polarised, light settings): 19 s on 4 vCPUs (AMD EPYC).", "r²SCAN single point with exchange couplings (20 atoms, 512 k-points, spin-polarised): 79 min on 16 vCPUs (AMD EPYC).", "UppASD, classical Heisenberg Monte Carlo temperature scan with the model's ground state (4 spins and 456 couplings per cell, supercells of some thousands of spins): 82 s on 16 vCPUs (AMD EPYC).", "Together these used 22 vCPU-hours."]}}